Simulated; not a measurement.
{"formula": "AgGaO2", "space_group": "R-3m", "property": "the elastic constants, and the bulk, shear and Young's moduli", "method": {"name": "small strains, starting from the crystal as relaxed in vdW-DF-cx", "program": "VASP 6.6.1", "run_in": "vdW-DF-cx", "as_run": ["VASP strained the relaxed crystal, in vdW-DF-cx."], "in_general": "The cell is strained slightly along each independent direction, its atoms are relaxed, and the elastic constants are read from the stresses, in the ground state's own method and magnetic order. The moduli are Hill's means for a dense polycrystal at 0 K. They say how a perfect crystal gives at first, and nothing of when it yields or breaks. Our DFT code, VASP or ABINIT gives the forces and stresses, and our own scripts fit the constants to them. Outside our DFT code they also relax the atoms, and they correct VASP's stress for its cutoff."}, "notes": ["VASP strained the relaxed crystal, in vdW-DF-cx."], "caution": "Some of these results are doubtful; see the notes after them.", "structure": {"cell": {"a": 2.992, "c": 18.613}, "sites": [["Ag", "3a", 0, 0, 0], ["Ga", "3b", 0, 0, 0.5], ["O", "6c", 0, 0, 0.1123]], "relaxed_in": "vdW-DF-cx", "starting_structure": "a calculated one from the Open Quantum Materials Database"}, "values": {"bulk_modulus_in_GPa": 153, "shear_modulus_in_GPa": 46, "Young's_modulus_in_GPa": 126}, "notes_on_the_results": {"notes": ["Elastic constants in GPa (atoms relaxed under strains of about 1%, x along a and y in the plane of a and b): C₁₁ = 243, C₁₂ = 87.8, C₁₃ = 80.0, C₃₃ = 429, C₄₄ = 13.3, C₁₄ = 2.8.", "A polycrystal, by Hill's mean: bulk modulus 153 GPa, shear modulus 46.2 GPa, Young's modulus 126 GPa, Poisson's ratio 0.36. The crystal is so anisotropic that the mean is only a rough guide, since Reuss's and Voigt's bounds put the shear modulus between 27.1 and 65.4 GPa."]}, "run_times": {"this_calculation": ["The learned potential PET-OMat, finite-difference Hessian to precondition DFT's relaxation, 4 runs (4 atoms): 9 to 10 s each on 4 vCPUs (AMD EPYC), summing to 39 s.", "VASP, vdW-DF-cx relaxation in a fixed cell for the elastic constants, 4 runs (4 atoms, 1,323 k-points): from 2.2 min (2 steps) to 3.4 min (3 steps) on 16 vCPUs, summing to 11 min.", "Together these used 3.0 vCPU-hours."]}}